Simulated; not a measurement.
{"material": "amorphous Zr₄₃Ta₃₄Hf₂₃ oxide", "nominal_atomic_percent": {"Hf": 7.26, "O": 68.45, "Ta": 10.73, "Zr": 13.56}, "how_its_cells_were_made": "The learned potential PET-MAD-S 1.6 cooled 6 melts of about 100 atoms (starting temperature 4300 to 4500 K) at 96 to 99 K/ps, with its pressure corrected to DFT's, to 45% of their starting temperature, and then to 300 K in a few ps. VASP, in r²SCAN+rVV10 without spin, then relaxed each glass's atoms and volume at 0 K. Springs kept the hot anions from pairing. So fast a quench leaves more disorder than a real glass has, and the composition may really crystallise or unmix.", "cell": "Number 5 of 6. One cell's values scatter about the glass's.", "atoms_in_the_cell": {"Hf": 7, "O": 70, "Ta": 12, "Zr": 13}, "structure": {"method": "A learned potential's quench, last relaxed in r²SCAN+rVV10 by our DFT code.", "cubic_cell_side_angstrom": 10.903, "positions_angstrom": {"Hf": [[0.55, 6.2, 10.12], [6.0, 6.82, 7.2], [8.31, 4.41, 3.22], [10.02, 7.85, 1.49], [2.57, 6.19, 2.34], [6.12, 2.23, 0.57], [1.43, 8.93, 3.95]], "O": [[0.75, 2.16, 1.65], [1.24, 10.88, 3.62], [1.91, 2.27, 4.29], [2.11, 2.59, 10.32], [7.87, 6.33, 6.57], [4.15, 6.37, 1.3], [6.6, 10.44, 8.66], [2.03, 4.54, 5.77], [6.53, 5.33, 2.43], [6.82, 10.44, 4.0], [10.27, 0.84, 10.66], [2.5, 6.22, 10.01], [5.27, 8.68, 2.59], [0.54, 6.07, 1.59], [4.65, 3.35, 1.6], [1.4, 2.93, 8.02], [2.19, 8.28, 2.11], [4.69, 8.1, 8.28], [6.58, 8.88, 6.61], [6.82, 0.55, 1.54], [8.61, 0.18, 6.86], [4.24, 8.86, 10.89], [1.28, 9.17, 5.91], [9.35, 6.59, 10.88], [4.7, 10.61, 5.98], [8.64, 4.72, 8.72], [9.54, 8.63, 6.8], [8.77, 6.5, 2.71], [7.08, 1.64, 5.38], [3.7, 10.7, 8.62], [9.19, 3.89, 1.51], [10.39, 9.84, 1.13], [3.87, 5.26, 3.81], [7.81, 3.5, 6.84], [4.65, 7.42, 5.64], [4.76, 5.03, 6.5], [10.84, 3.8, 3.5], [5.72, 5.85, 8.92], [2.23, 4.21, 1.8], [0.11, 4.2, 10.52], [10.36, 3.65, 6.49], [7.58, 7.69, 8.67], [1.2, 0.61, 9.01], [9.06, 5.2, 4.87], [3.01, 1.81, 6.55], [0.81, 8.99, 8.67], [9.32, 2.17, 8.32], [4.7, 2.54, 4.41], [9.12, 9.78, 9.57], [5.87, 2.54, 8.12], [6.89, 2.8, 2.58], [10.43, 8.29, 3.55], [2.08, 10.59, 0.44], [6.88, 3.93, 10.44], [9.17, 0.6, 2.57], [3.71, 0.81, 2.42], [2.24, 6.93, 7.07], [0.54, 8.1, 10.88], [10.61, 6.59, 5.93], [8.14, 8.8, 1.38], [7.64, 1.55, 10.22], [10.81, 1.43, 5.67], [10.66, 6.26, 8.27], [7.09, 7.75, 4.24], [6.59, 4.27, 4.64], [2.19, 6.96, 4.29], [3.47, 9.68, 4.01], [4.43, 1.67, 10.59], [8.97, 2.36, 4.23], [6.36, 7.02, 0.23]], "Ta": [[8.95, 1.9, 6.26], [7.57, 2.99, 8.9], [0.59, 10.08, 10.36], [5.24, 4.14, 3.23], [3.2, 6.07, 5.72], [7.52, 1.11, 3.4], [0.19, 4.09, 1.68], [0.56, 7.99, 7.15], [9.46, 5.28, 6.91], [1.34, 2.86, 6.1], [5.09, 9.87, 7.75], [8.22, 9.42, 7.97]], "Zr": [[8.6, 10.72, 0.56], [4.37, 6.98, 10.23], [5.79, 3.13, 6.13], [6.77, 7.43, 2.14], [0.12, 2.35, 9.56], [3.02, 1.62, 8.77], [3.61, 9.65, 1.63], [9.0, 7.24, 4.69], [7.64, 6.1, 9.96], [2.89, 2.29, 1.19], [10.9, 1.57, 3.48], [5.48, 9.07, 4.64], [3.33, 0.81, 4.5]]}}, "density": {"method": "The volume that VASP's r²SCAN+rVV10 gave after the learned potential's quench.", "known_error": "It was 4% from the measured density (root mean square) in 45 oxide glasses and dense films.", "g_per_cm3": 7.34}, "thermal_conductivity": {"method": "Calculated by the harmonic theory of Allen and Feldman, in r²SCAN+rVV10 without spin, by our plane-wave PAW DFT code. That relaxed the cell's atoms again at its volume, to 0.003 eV/Å, and found its force constants by perturbation theory, at 500 eV and Γ. They were interpolated to 4×4×4 wavevectors, with the long-ranged forces of the Born charges. A mode's diffusivity sums its couplings to the others by the heat flux, and we gave that sum's delta function a Gaussian's standard deviation of 1.1 meV, which is four spacings of the lower half of the modes. The modes have Bose–Einstein statistics, and the structure is frozen at every temperature. Anharmonicity, the long free paths of sound waves, any electrons' heat and a film's interfaces are left out.", "known_error": "It usually reads low, and it failed its check on films. For about 55 bulk oxide glasses at room temperature, it gave a median 0.8 of the measured value, and 0.65 to 1.1 for eight in ten. About a quarter of those were measured as diffusivities, which we multiplied by our own heat capacities. For 19 oxide and nitride films the median was 0.8 too, but that range was 0.5 to 1.6, and it predicted the changes between one laboratory's films no better than assuming none. In–Zn and In–Ga–Zn oxides read 0.45 to 0.75, and no oxide of Hf or Zr could be checked. Other temperatures are nearly unchecked, and the cold values can be much lower still, as Si₃N₄'s was at 100 K.", "at_300_k_w_per_m_k": 0.857, "along_x_y_and_z_at_300_k_w_per_m_k": [0.879, 0.81, 0.882], "by_temperature_w_per_m_k": {"100 K": 0.409, "150 K": 0.572, "200 K": 0.697, "250 K": 0.79, "300 K": 0.857, "400 K": 0.943, "500 K": 0.992, "600 K": 1.02}}, "dielectric_response": {"method": "Perturbation theory in r²SCAN+rVV10 by our DFT code, on a shifted 2×2×2 mesh, with the ions' part from the harmonic modes at Γ. One soft mode can dominate that part in a cell.", "known_error": "These weren't themselves checked against measurements. In 356 oxide cells both constants were a median 2% above those of a method in VASP, whose static constant erred by about 25% against measured oxides. That one was 1.6 to 1.8 times too high for five of nine films with much La or Zr, and only 0.4 to 0.6 of the four highest measured constants, those of Nb₂O₅, SrTa₂O₆, LaLuO₃ and a bismuth borate.", "electronic_dielectric_constant": 4.55, "static_dielectric_constant": 20.7, "mean_born_charges_e": {"Hf": 5.02, "O": -2.52, "Ta": 5.99, "Zr": 5.35}}, "run_times": ["r²SCAN+rVV10 relaxation, perturbation theory with a field and Allen–Feldman sums in our DFT code (102 atoms): 627 s on 16 vCPUs (AMD EPYC)."]}